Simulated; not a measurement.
{"formula": "Zn8Se7S", "space_group": "F-43m", "property": "dielectric response", "method": {"name": "r²SCAN perturbation theory, at 0 K", "program": "dft", "known_error": "In our tests against measurements, in r²SCAN, electronic permittivities of main-group and closed-shell compounds were typically 4% too high (65 crystals), and static ones under 20 were 4% off (85, mostly measured at room temperature)."}, "notes": ["The indices and the reflectance, at normal incidence, hold well below the gap and above the vibrations, and the polarisability is by Clausius and Mossotti's relation.", "Tensors have x along a and y in the plane of a and b, and a Born tensor is that of the atom at its site's listed position, with a row for each direction of the field. An element's sites are numbered in the structure's order.", "The listed frequencies are harmonic, at Γ and transverse, with each degenerate set given once. Stability away from Γ wasn't calculated.", "The static permittivity is for a cell that keeps its shape, so it leaves out any part from a piezoelectric strain.", "The remaining notes are on the crystal's structure and ground state.", "The gap in r²SCAN is typically 20 to 30% too narrow, by our tests."], "caution": "Some of these results are doubtful; see the notes after them.", "values": {"static_permittivity": 9.38, "electronic_permittivity": 6.28, "ionic_permittivity": 3.1, "refractive_index": 2.51, "principal_refractive_indices": [2.506, 2.506, 2.506], "birefringence": 0.0, "reflectance_below_the_gap": 0.185, "electronic_polarisability_Å3_per_formula_unit": 54.4, "static_permittivity_tensor": [[9.38, 0, 0], [0, 9.38, 0], [0, 0, 9.38]], "electronic_permittivity_tensor": [[6.28, 0, 0], [0, 6.28, 0], [0, 0, 6.28]], "born_charges_e": [{"site": "Zn1", "mean": 2.03}, {"site": "Zn2", "mean": 2.07, "tensor": [[2.07, -0.01, -0.01], [-0.01, 2.07, -0.01], [-0.01, -0.01, 2.07]]}, {"site": "Se1", "mean": -2.04}, {"site": "Se2", "mean": -2.02, "tensor": [[-1.97, 0, 0], [0, -2.04, 0], [0, 0, -2.04]]}, {"site": "S", "mean": -2.25}], "infrared_active_frequencies_cm-1": [58, 76, 177, 200, 205, 211, 218, 278], "permittivity_that_each_adds": [0.0, 0.0, 0.0, 0.27, 2.12, 0.36, 0.03, 0.32], "other_optical_frequencies_cm-1": [56, 56, 73, 172, 200, 200, 204, 210, 215, 216], "highest_polar_longitudinal_frequency_cm-1": 290}, "structure": {"cell": {"a": 11.264}, "sites": [["Zn", "16e", 0.1252, 0.1252, 0.1252], ["Zn", "16e", 0.6216, 0.6216, 0.6216], ["Se", "4a", 0, 0, 0], ["Se", "24g", 0.5006, 0.25, 0.25], ["S", "4b", 0.5, 0.5, 0.5]], "relaxed_in": "r²SCAN", "starting_structure": "an ordered model of a disordered alloy, made by putting other elements into a structure from the Materials Project or the Crystallography Open Database and relaxing it with the learned potential PET-OMat"}, "ground_state": {"method": "r²SCAN", "program": "dft", "energy_above_hull_meV_per_atom": 5, "magnetic_order": "none"}, "notes_on_the_results": {"notes": ["The k-mesh may be coarse for the vibrations. It wasn't refined further, since a small error in their forces would change the static permittivity by under 4%.", "Of the 3.10 that the ions add to the mean permittivity, 2.12 comes from the vibration at 205 cm⁻¹ (kinetic energy 54% Se and 46% Zn), 0.36 from that at 211 cm⁻¹ (54% Se and 46% Zn) and 0.32 from that at 278 cm⁻¹ (86% S and 11% Zn). The lowest vibration that adds 0.1 or more is at 200 cm⁻¹ (88% Se and 12% Zn), and adds 0.27. The polar vibrations' mean frequency, weighted by what each adds and taken over inverse squares, is 211 cm⁻¹.", "The lowest optical vibration's kinetic energy is 52% Zn and 48% Se, and the highest one's 86% S and 11% Zn."]}, "run_times": {"this_property": ["r²SCAN DFPT Γ-point phonons, permittivity and Born charges with their ground state (16 atoms, 4×4×4 k-mesh, 4×4×4 k-mesh for the density and further k-points of its own for the field's response): 63 s on 16 vCPUs (AMD EPYC)."]}}